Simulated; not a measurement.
{"formula": "Ag2InBS4", "space_group": "I-4", "property": "point defect", "of": {"defect": "Sn on In's site"}, "method": {"name": "DD-RSH-CAM supercell at one k-point, with the atoms held where r²SCAN left them after a search in PBEsol, and corrected for its size", "program": "VASP 6.6.1, with our DFT code for the band gap and the permittivities, and pydefect 0.10.1 for the correction", "known_error": "Seventeen donors' levels were 0.19 eV from measured ones on average, but the six deeper than 0.1 eV were 0.4 off and the worst 1.7."}, "notes": ["Charges from +1 to −1 were calculated, in a supercell of 48 atoms whose images lie 10.3 Å apart. There, at one mean-value k-point, away from Γ, VASP relaxed ten defect structures with PBEsol, and then, with r²SCAN, the best at each charge that the defect held. A relaxation stops, often at its first step in the second functional, once it is predicted to gain under 4 meV more in the first or 8 meV in the second, and that gain is counted. One that runs out of steps may have up to 50 meV left. The size correction (after Kumagai and Oba) uses a static permittivity of 9.6 to 10.1 by axis.", "Only the nearest neighbours are listed, so longer bonds may be left out.", "The remaining notes are on the crystal's structure and ground state.", "r²SCAN puts Cu's and Ag's filled d levels too high, so such a compound's gap is typically 0.6 to 1.1 eV too narrow, and can close."], "structure": {"cell": {"a": 5.657, "c": 10.108}, "sites": [["Ag", "2a", 0, 0, 0], ["Ag", "2c", 0, 0.5, 0.25], ["In", "2b", 0, 0, 0.5], ["B", "2d", 0, 0.5, 0.75], ["S", "8g", 0.1993, 0.2954, 0.6437]], "relaxed_in": "r²SCAN", "starting_structure": "a calculated one, made by putting other elements into a structure from the Materials Project or the Crystallography Open Database and relaxing it with the learned potential PET-OMat"}, "values": {"host_band_gap_eV": 2.52, "stable_charges": [1, -1], "further_charges_may_be_stable": true, "transition_levels": [{"charges": "+1/-1", "above_valence_band_eV": 1.86, "below_conduction_band_eV": 0.65}]}, "ground_state": {"method": "r²SCAN", "program": "our DFT code", "energy_above_hull_meV_per_atom": 23, "magnetic_order": "none"}, "notes_on_the_results": {"notes": ["VASP then ran DD-RSH-CAM on three of the defect's structures and on the perfect cell, with the atoms held. Those are the states that were stable in r²SCAN or might become so, and the hybrid hasn't tested any other charge. The valence-band top is the perfect cell's highest level, moved by r²SCAN's step from its k-point to the true top, and the gap of 2.5 eV is DD-RSH-CAM's by our DFT code. DD-RSH-CAM's share of exact exchange falls from 100% at short range to 15% at long range, which is the inverse of the crystal's electronic permittivity, and is half way between at 0.4 Å.", "As the Fermi level rises through the gap, the defect's charge goes from +1 to −1. (+1/−1) lies 1.86 eV above the valence-band top and 0.65 eV below the conduction-band bottom. It takes more than one electron at once, but there the charge 0 lies 0.04 eV higher, so near that a negative U isn't shown.", "Counting from the valence-band top, the study from r²SCAN's energies, in HSE06's gap of 2.1 eV, has (+1/−1) at 1.47 eV. That puts (+1/−1) 0.68 eV below HSE06's conduction-band bottom.", "At a charge of +1, it has 4 S at 2.45 Å, where In had 4 S at 2.48 Å. At a charge of −1, it has 4 S at 2.60 to 3.11 Å, where In had 4 S at 2.48 Å, and lies 0.4 Å off the site, and one S atom has moved 1.1 Å away from the defect's site."]}, "run_times": {"this_property": ["Our DFT code, r²SCAN DFPT permittivity and Born charges with their ground state (8 atoms, 5×5×5 k-mesh, further k-points of its own for the field's response): 2.7 min on 4 vCPUs (AMD EPYC 7R43).", "Our DFT code, RPA@r²SCAN dielectric matrix at one q-point with its ground state (8 atoms, 4 k-points, 675 empty bands, 150 eV screening cutoff): 13 s on 16 vCPUs (AMD EPYC).", "Our DFT code, DD-RSH-CAM single point (8 atoms, 5×5×5 k-mesh): 44 s on 16 vCPUs (AMD EPYC).", "Our DFT code, DD-RSH-CAM's screened stand-in single point with band energies (8 atoms, 5×5×5 k-mesh, bands at 2 k-points): 75 s on 16 vCPUs (AMD EPYC).", "Our DFT code, r²SCAN single point (8 atoms, 4×4×4 k-mesh): 4 s on 4 vCPUs (AMD EPYC 9R45).", "Our DFT code, HSE06 single point with band energies (8 atoms, 5×5×5 k-mesh, bands at 2 k-points): 61 s on 16 vCPUs (AMD EPYC).", "Our DFT code, r²SCAN single point with band energies (8 atoms, 5×5×5 k-mesh, bands at 4 k-points): 8 s on 4 vCPUs (AMD EPYC).", "Our DFT code, r²SCAN DFPT Γ-point phonons, permittivity and Born charges with their ground state (8 atoms, 5×5×5 k-mesh, further k-points of its own for the field's response): 37 s on 16 vCPUs (AMD EPYC).", "pydefect, finite-size charge corrections, 17 runs: 2 to 3 s each on 4 vCPUs, summing to 36 s.", "Its runs, timed or not, include those on the perfect crystal, and the semilocal search for the defect's structures."]}}